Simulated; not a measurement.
{"formula": "Cu2Ag3", "space_group": "C2/m", "property": "optical response and colour of a metal", "method": {"name": "r²SCAN", "program": "dft", "known_error": "In our tests on 21 metals, its reflectance near 633 nm missed the measured one by 4 percentage points in the median, but by 19 to 28 in copper, TiN and AuAl₂, and in an earlier test by 38 in VN."}, "notes": ["The spectrum is that of independent particles, without local fields or spin–orbit coupling. The free electrons' damping isn't calculated, but taken as 0.1 eV. The transitions between bands are smeared by 0.1 eV, and their lifetimes, which would smooth peaks and dips, are left out.", "A reflectance is a flat surface's at normal incidence, and the colour is that of its mirror reflection in daylight. They and ε are means over polarisations. The film is free-standing and has that mean ε, and the sunlight is AM1.5G. The sphere is far smaller than the wavelength, and a value for a range is a mean over photon energy.", "r²SCAN puts the filled d bands of Cu and Ag too high, so any transitions from them begin too low, in a true metal by some tenths of an eV.", "The lowest plasmon is taken as the first energy at which ε₁ rises through zero with an ε₂ under 2, or under 5 if that zero is sharp."], "caution": "The crystal's structure or ground state is in some doubt; see the notes after the results.", "values": {"unscreened_plasma_energy_of_free_electrons_eV": 8.36, "least_unscreened_plasma_energy_over_polarisations_eV": 8.29, "polarisation_of_plasmon_and_onset": "none, as they are those of the mean ε", "lowest_plasmon_eV": null, "interband_onset_eV": null, "reflectance_percent": {"450 nm": 62, "550 nm": 78, "633 nm": 88, "650 nm": 90}, "permittivity_at_633_nm": {"ε1": -14, "ε2": 3.7}, "interband_ε2": {"0.5 eV": 19, "0.75 eV": 7.4, "1 eV": 6.4, "1.25 eV": 3.7, "1.5 eV": 2.1, "2 eV": 2.9, "3 eV": 4.2, "5 eV": 4.1}, "plasmonic_quality_−ε1/ε2_at_633_nm": 3.9, "colour_CIELAB": {"L*": 91, "a*": 3, "b*": 13, "C*": 13}, "sunlight_absorbed_by_an_opaque_piece_percent": 15, "daylight_through_a_10_nm_film_percent": 51, "width_of_hyperbolic_range_eV": 0.0, "absorption_of_a_small_sphere_in_water_um2_per_um3": {"400 to 700 nm": 34, "700 to 1350 nm": 0.78}, "mean_interband_ε2_from_800_to_2500_nm": 6.4}, "structure": {"cell": {"a": 9.504, "b": 2.857, "c": 11.107, "beta": 97.05}, "sites": [["Cu", "4i", 0.0136, 0, 0.3744], ["Cu", "4i", 0.3495, 0, 0.4735], ["Ag", "4i", 0.1442, 0, 0.0572], ["Ag", "4i", 0.2789, 0, 0.7132], ["Ag", "4i", 0.4321, 0, 0.171]], "relaxed_in": "r²SCAN", "starting_structure": "a calculated one from the Open Quantum Materials Database"}, "ground_state": {"method": "r²SCAN", "program": "dft", "energy_above_hull_meV_per_atom": 58, "magnetic_order": "none"}, "notes_on_the_results": {"notes": ["The free electrons' plasma energy is 8.36 eV (8.5 at 3° from a, 8.3 nearly perpendicular to the ab plane and 8.3 along b). The mean ε₁ first rises through zero at 7.32 eV, but with an ε₂ of 2.2 that is too damped to count as a plasmon. With such a loss a zero counts only if its width is under a fifth of its energy, and this one's width is 5.34 eV. The mean ε has no plasmon up to 23 eV.", "Up to 8 eV, the mean ε₂ of the transitions between bands has local peaks of 4.7 at 2.7 eV and 5.4 at 4.2 eV. It is already over 1 at 0.3 eV, the lowest energy that is looked at, so no onset is given.", "At 633 nm, depending on the polarisation, the reflectance runs from 86 to 90%, a contrast of 4 points.", "Between 0.5 and 5 eV, a small sphere of it in water absorbs with its most prominent peak at 3.35 eV, where its cross-section for each volume is 86 μm² per μm³ and ε is −2.6 + 3.8i for the polarisation that absorbs most. The sphere's plasmon needs ε₁ near −3.5 and a small ε₂.", "From 7.22 eV to 7.46 eV, ε₁ is negative for one polarisation and positive for another. But to count as hyperbolic it has to be larger in size than ε₂ in both, and no such range is 0.05 eV wide. Within that stretch it comes nearest at 7.29 eV, where ε is −0.09 + 2.2i at 22° from a and 0.08 + 2.2i at 29° from c.", "The remaining notes are on the crystal's structure and ground state.", "Another structure of this formula, one from OQMD in space group P4/nmm, lies 19 meV per atom below the crystal."]}, "run_times": {"this_property": ["r²SCAN single point with independent-particle optics (10 atoms, 432 k-points, 145 bands, k·p interpolation between the k-points): 1.8 min on 16 vCPUs (Intel Xeon)."]}}